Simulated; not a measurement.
{"material": "amorphous SiO₂/largely crystalline HfO₂ with an oxide layer of 75% Ti and 25% Bi", "family": "dipole layers between amorphous silica and largely crystalline hafnia", "design": {"dopant": "Ti", "codopant": "Bi", "share": 25}, "added_cations_1e14_per_cm2": {"Bi": 1.81, "Ti": 5.44}, "method": "Learned potentials made this structure. NEP89 quenched the two films, and PET-MAD relaxed them, and then, with every mass set to 25 u, melted the middle of the stack at 5000 K, held it at 3200 K for 4.5 ps, cooled it to 1400 K in 9 ps and then to 100 K, and relaxed it. r²SCAN at 500 eV (PAW, Γ point, dipole correction) then relaxed it for up to 12 steps, towards 0.12 eV/Å. Atoms tagged 0 stayed where the potentials put them, and those tagged 2 moved as one body. The undoped stacks' and crystalline oxides' values were calculated beforehand in the DFT code, with the same PAW files. A threshold shift is the vacuum step of a blank, which is the same stack with a layer of HfO₂, less this stack's.", "check_against_measurements": "This method missed its check: for six elements, differences between mean shifts were 0.32 V off, where 0.25 was allowed and predicting no change gives 0.44. That supports a large change's direction, and not its size. The other quantities are unchecked. No measured shift was compared for Bi. Measured with Ti alone, in other stacks: about +0.25 V for 1 nm of its oxide (Maeng et al., Applied Physics Letters 96, 082905, 2010).", "limits": "There is no silicon channel, gate metal or fixed charge, and the layer was put at the interface by hand. The potentials have no explicit long-range electrostatics. PET-MAD's energies favour large dipoles more than r²SCAN's do, so it probably exaggerates differences between layers. The slab's free faces can set its gap. The melt's height is fixed by an assumed volume for each oxide, which the added thickness mostly repeats.", "note": "This is one small glass. Its step scatters from glass to glass by 0.6 to 1.2 V, depending on the layer, so only the mean of many is a prediction. A state's shares are as the DFT code divides it among the atoms, and another division would give other shares.", "zero_of_the_shifts": "The blank only adds HfO₂ to HfO₂, which should shift nothing, yet its vacuum step lies 0.26 ± 0.05 V from that of the stack with no layer, for an unknown cause. So the zero of these shifts is unsure by about that much, and those from the blank were mostly more negative than the measured ones.", "threshold_shift_of_all_cells_V": {"mean": -0.28, "standard_error": 0.057, "cells": 126, "mean_from_the_stack_with_no_layer": -0.018}, "r2SCAN": {"vacuum_step_hafnia_less_silica_eV": -2.3, "slab_gap_eV": 2.952, "highest_filled_state_shares": {"O": 0.8, "Si": 0.03, "Hf": 0.02, "Ti": 0.0, "Bi": 0.15}, "lowest_empty_state_shares": {"O": 0.21, "Si": 0.01, "Hf": 0.03, "Ti": 0.73, "Bi": 0.02}, "threshold_shift_V": 1.005, "largest_force_left_eV_per_angstrom": 0.075, "dopants": {"Bi": {"effective_coordination_number": 3.8, "oxygen_bond_angstrom": 2.178, "share_of_its_oxygens_on_Si": 0.25, "share_of_its_oxygens_on_Hf": 0.38}, "Ti": {"effective_coordination_number": 4.36, "oxygen_bond_angstrom": 1.872, "share_of_its_oxygens_on_Si": 0.36, "share_of_its_oxygens_on_Hf": 0.56}}, "Si_O_Si_bridges": 41, "oxygens_on_one_Si": 14, "O_O_bonds": 0}, "structure_from_the_learned_potentials": {"cell_angstrom": [10.5, 10.5, 29.0], "elements": "O O Si O O O O Si O O O Si O O O Si O Si Si O O O O O O O Si O Si Si O O O Si O O Si O Si O Si O O O O Si O O Si O Si O O O O Si O O Si O O Si Si O O Si Si O Si Si O O O O Hf O O O O O O O O O Hf Hf O Hf Hf O O Hf O Hf O O O Hf O Hf Hf O O O O O O Hf Hf O O O Hf Hf O O Hf O Hf O O Hf O O O Hf O O O O Hf Hf O Hf O O O Hf O O O O Hf Hf O Ti O Bi O O O O O O O Ti Bi O Ti Ti Ti O Ti O O O O", "tags": "10001001100001100100101100100110101011111001100111110011100001001111001122121112221222121112211211212121222122111212121122221221111222112111212111111111111111111111111", "positions_angstrom": [[6.484, 8.95, 9.899], [10.329, 9.98, 5.451], [3.38, 1.358, 6.154], [6.757, 5.049, 8.348], [0.848, 9.39, 9.87], [6.169, 8.656, 5.65], [4.841, 9.188, 7.833], [3.678, 9.766, 12.094], [3.238, 5.515, 12.44], [3.032, 5.545, 5.226], [8.821, 7.913, 5.527], [7.364, 7.682, 6.194], [7.902, 3.769, 6.379], [8.579, 7.246, 10.182], [3.322, 2.033, 10.456], [0.332, 0.782, 6.269], [10.494, 8.426, 7.559], [4.264, 2.038, 9.132], [10.331, 9.633, 8.648], [9.469, 2.91, 8.375], [9.181, 4.34, 10.577], [4.723, 3.605, 8.975], [5.329, 5.508, 10.709], [5.383, 0.854, 9.336], [10.488, 4.592, 6.671], [1.016, 7.548, 5.26], [10.25, 3.5, 9.683], [3.54, 8.05, 5.888], [9.413, 3.357, 6.814], [4.741, 5.033, 12.175], [10.294, 2.072, 13.459], [0.295, 0.471, 7.872], [0.256, 2.316, 10.696], [10.304, 8.426, 5.929], [4.049, 8.553, 13.163], [1.853, 0.997, 5.833], [0.721, 9.424, 11.48], [5.667, 5.621, 13.373], [3.665, 2.213, 12.047], [8.401, 2.034, 11.77], [9.946, 1.593, 11.931], [9.912, 2.078, 5.947], [6.963, 6.157, 5.89], [6.803, 3.404, 10.388], [0.893, 4.526, 9.155], [3.625, 4.202, 5.992], [1.872, 6.428, 7.391], [8.348, 8.103, 17.379], [7.855, 8.352, 9.282], [4.095, 9.409, 10.561], [5.91, 4.474, 9.595], [10.07, 0.004, 11.875], [3.558, 1.579, 7.761], [3.666, 2.724, 5.302], [4.804, 3.38, 12.251], [5.178, 9.725, 9.364], [4.232, 0.747, 12.55], [4.324, 0.111, 5.687], [2.386, 6.914, 5.907], [5.187, 4.408, 6.359], [7.48, 7.823, 7.793], [3.585, 8.062, 14.654], [4.714, 9.126, 6.232], [2.556, 3.998, 7.215], [2.079, 9.958, 12.154], [8.571, 6.705, 16.54], [8.008, 3.555, 11.411], [2.375, 2.773, 12.848], [6.7, 4.818, 6.736], [1.29, 4.928, 7.627], [7.817, 4.47, 12.708], [8.803, 9.685, 9.124], [6.381, 5.714, 23.71], [1.131, 8.468, 21.95], [1.849, 4.576, 13.488], [1.123, 5.741, 21.758], [9.868, 9.226, 20.199], [3.978, 3.392, 17.439], [5.83, 1.896, 19.877], [4.635, 8.47, 21.938], [4.634, 0.495, 21.753], [6.382, 0.464, 23.706], [8.372, 10.435, 18.347], [2.879, 5.716, 23.704], [9.884, 9.588, 22.247], [8.129, 1.751, 23.343], [10.279, 9.686, 16.026], [8.13, 7.0, 23.34], [1.183, 5.365, 19.505], [7.826, 3.033, 18.501], [1.154, 3.302, 18.594], [4.631, 1.753, 23.336], [4.63, 3.219, 21.947], [4.51, 3.448, 19.408], [4.959, 8.597, 18.387], [9.881, 8.153, 23.774], [0.637, 4.02, 15.28], [7.833, 1.318, 19.734], [6.379, 8.156, 23.762], [4.542, 0.277, 19.462], [4.631, 7.005, 23.331], [9.7, 1.812, 20.128], [6.379, 2.906, 23.771], [6.215, 4.434, 20.148], [1.127, 3.216, 21.947], [9.878, 5.711, 23.71], [8.137, 8.465, 21.949], [8.116, 8.595, 19.404], [9.876, 4.335, 22.24], [9.878, 2.904, 23.767], [2.933, 9.611, 20.19], [8.809, 1.343, 16.095], [7.996, 5.056, 19.45], [2.878, 4.336, 22.24], [1.688, 8.344, 17.428], [2.884, 8.155, 23.761], [1.1, 1.636, 19.797], [9.884, 0.463, 23.719], [1.246, 8.597, 19.457], [2.959, 4.461, 20.182], [2.878, 2.905, 23.767], [2.884, 9.588, 22.236], [8.136, 0.49, 21.762], [4.632, 5.74, 21.754], [9.843, 4.6, 20.136], [1.129, 1.752, 23.339], [2.885, 0.464, 23.704], [8.337, 3.623, 15.13], [3.465, 0.165, 17.64], [6.602, 9.799, 20.13], [2.031, 3.466, 16.766], [6.381, 4.337, 22.241], [8.127, 3.212, 21.947], [1.128, 7.002, 23.338], [3.233, 1.846, 19.77], [6.973, 6.95, 19.644], [8.128, 5.74, 21.758], [1.744, 10.32, 16.646], [4.736, 5.665, 18.215], [0.999, 0.086, 18.561], [1.126, 0.493, 21.758], [0.289, 5.238, 12.618], [6.388, 9.588, 22.236], [4.697, 7.006, 19.607], [6.763, 9.68, 15.91], [1.292, 6.924, 16.378], [1.206, 1.707, 16.125], [9.314, 6.695, 12.16], [3.506, 9.461, 15.53], [2.659, 7.036, 19.73], [10.095, 6.705, 15.993], [8.262, 5.511, 17.558], [2.115, 7.307, 14.764], [0.399, 7.997, 12.093], [7.746, 6.548, 15.136], [5.126, 9.69, 16.828], [6.992, 2.511, 16.598], [1.816, 5.503, 17.444], [9.938, 2.608, 15.106], [8.586, 9.999, 16.522], [4.471, 5.322, 16.339], [4.524, 7.06, 15.583], [7.097, 5.044, 14.342], [0.051, 6.98, 19.138], [3.122, 4.606, 15.299], [5.799, 0.599, 17.755], [5.969, 4.505, 15.79]]}, "structure_after_r2SCAN": {"cell_angstrom": [10.5, 10.5, 29.0], "elements": "O O Si O O O O Si O O O Si O O O Si O Si Si O O O O O O O Si O Si Si O O O Si O O Si O Si O Si O O O O Si O O Si O Si O O O O Si O O Si O O Si Si O O Si Si O Si Si O O O O Hf O O O O O O O O O Hf Hf O Hf Hf O O Hf O Hf O O O Hf O Hf Hf O O O O O O Hf Hf O O O Hf Hf O O Hf O Hf O O Hf O O O Hf O O O O Hf Hf O Hf O O O Hf O O O O Hf Hf O Ti O Bi O O O O O O O Ti Bi O Ti Ti Ti O Ti O O O O", "tags": "10001001100001100100101100100110101011111001100111110011100001001111001122121112221222121112211211212121222122111212121122221221111222112111212111111111111111111111111", "positions_angstrom": [[6.485, 8.961, 9.897], [10.329, 9.98, 5.451], [3.38, 1.358, 6.154], [6.757, 5.049, 8.348], [0.816, 9.398, 9.896], [6.169, 8.656, 5.65], [4.841, 9.188, 7.833], [3.681, 9.86, 12.029], [3.2, 5.584, 12.302], [3.032, 5.545, 5.226], [8.821, 7.913, 5.527], [7.364, 7.682, 6.194], [7.902, 3.769, 6.379], [8.618, 7.282, 10.146], [3.333, 2.044, 10.434], [0.332, 0.782, 6.269], [10.494, 8.426, 7.559], [4.281, 2.04, 9.114], [10.331, 9.633, 8.648], [9.469, 2.91, 8.375], [9.154, 4.354, 10.534], [4.723, 3.605, 8.975], [5.342, 5.553, 10.648], [5.426, 0.88, 9.301], [10.488, 4.592, 6.671], [1.016, 7.548, 5.26], [10.243, 3.525, 9.663], [3.54, 8.05, 5.888], [9.413, 3.357, 6.814], [4.713, 5.11, 12.094], [10.315, 2.25, 13.389], [0.295, 0.471, 7.872], [0.256, 2.346, 10.671], [10.304, 8.426, 5.929], [4.069, 8.63, 13.06], [1.853, 0.997, 5.833], [0.711, 9.486, 11.502], [5.606, 5.762, 13.286], [3.672, 2.28, 12.011], [8.386, 2.078, 11.779], [9.939, 1.659, 11.906], [9.912, 2.078, 5.947], [6.963, 6.157, 5.89], [6.776, 3.393, 10.378], [0.897, 4.543, 9.156], [3.625, 4.202, 5.992], [1.872, 6.428, 7.391], [8.283, 8.311, 17.179], [7.858, 8.38, 9.263], [4.085, 9.491, 10.506], [5.909, 4.474, 9.576], [10.07, 0.073, 11.914], [3.558, 1.579, 7.761], [3.666, 2.724, 5.302], [4.796, 3.46, 12.225], [5.201, 9.755, 9.335], [4.25, 0.824, 12.531], [4.324, 0.111, 5.687], [2.386, 6.914, 5.907], [5.187, 4.408, 6.359], [7.48, 7.823, 7.793], [3.55, 8.195, 14.537], [4.714, 9.126, 6.232], [2.556, 3.998, 7.215], [2.084, 10.051, 12.123], [8.518, 6.914, 16.352], [7.988, 3.588, 11.378], [2.377, 2.83, 12.806], [6.7, 4.818, 6.736], [1.29, 4.928, 7.627], [7.761, 4.559, 12.632], [8.796, 9.714, 9.106], [6.289, 5.944, 23.501], [1.039, 8.698, 21.741], [1.817, 4.656, 13.349], [1.031, 5.97, 21.55], [9.781, 9.403, 19.989], [3.945, 3.586, 17.273], [5.742, 2.117, 19.707], [4.543, 8.7, 21.729], [4.542, 0.724, 21.544], [6.29, 0.694, 23.497], [8.304, 10.634, 18.14], [2.787, 5.945, 23.495], [9.792, 9.818, 22.038], [8.038, 1.981, 23.134], [10.232, 9.864, 15.813], [8.038, 7.23, 23.131], [1.109, 5.576, 19.295], [7.714, 3.228, 18.275], [1.062, 3.528, 18.403], [4.539, 1.982, 23.128], [4.538, 3.448, 21.739], [4.436, 3.667, 19.243], [4.88, 8.819, 18.189], [9.789, 8.382, 23.566], [0.598, 4.232, 15.163], [7.732, 1.524, 19.504], [6.287, 8.385, 23.553], [4.452, 0.506, 19.26], [4.539, 7.234, 23.123], [9.601, 2.028, 19.914], [6.287, 3.135, 23.562], [6.138, 4.652, 19.956], [1.035, 3.445, 21.738], [9.786, 5.94, 23.501], [8.045, 8.694, 21.741], [8.017, 8.814, 19.192], [9.784, 4.564, 22.031], [9.786, 3.133, 23.559], [2.854, 9.834, 19.98], [8.752, 1.531, 15.945], [7.904, 5.26, 19.24], [2.786, 4.566, 22.031], [1.688, 8.573, 17.245], [2.792, 8.384, 23.552], [1.0, 1.849, 19.587], [9.792, 0.692, 23.51], [1.172, 8.807, 19.248], [2.871, 4.679, 19.986], [2.787, 3.134, 23.558], [2.792, 9.817, 22.027], [8.045, 0.719, 21.553], [4.54, 5.97, 21.546], [9.756, 4.842, 19.931], [1.037, 1.981, 23.13], [2.794, 0.693, 23.495], [8.315, 3.836, 15.048], [3.423, 0.428, 17.409], [6.514, 10.02, 19.928], [2.001, 3.65, 16.602], [6.289, 4.566, 22.033], [8.036, 3.441, 21.738], [1.036, 7.232, 23.13], [3.137, 2.069, 19.568], [6.89, 7.166, 19.436], [8.036, 5.969, 21.549], [1.702, 10.52, 16.448], [4.657, 5.868, 18.063], [0.935, 0.294, 18.358], [1.035, 0.723, 21.549], [0.276, 5.313, 12.447], [6.296, 9.817, 22.028], [4.614, 7.228, 19.422], [6.692, 9.905, 15.723], [1.236, 7.119, 16.25], [1.147, 1.909, 15.983], [9.298, 6.775, 12.111], [3.446, 9.624, 15.359], [2.579, 7.255, 19.56], [10.043, 6.879, 15.826], [8.188, 5.731, 17.37], [2.085, 7.443, 14.645], [0.378, 8.089, 12.176], [7.69, 6.78, 14.954], [5.076, 9.91, 16.638], [6.895, 2.666, 16.376], [1.832, 5.7, 17.265], [9.902, 2.81, 15.012], [8.55, 10.189, 16.314], [4.423, 5.487, 16.197], [4.49, 7.225, 15.477], [7.06, 5.229, 14.226], [0.017, 7.185, 18.828], [3.107, 4.744, 15.13], [5.756, 0.809, 17.605], [5.957, 4.694, 15.687]]}, "run_times": ["melt and quench of 2 cells with the learned potential PET-MAD, 64 runs (167 atoms): 2,158 to 6,281 s each on 4 vCPUs (AMD EPYC, Intel Xeon).", "r²SCAN relaxation, 128 runs (167 atoms): 103 to 1,185 s each on 16 vCPUs (AMD EPYC, Intel Xeon).", "HSE06 single point, 4 runs (167 atoms): 488 to 725 s each on 16 vCPUs (AMD EPYC, Intel Xeon)."]}